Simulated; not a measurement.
{"formula": "CuW0.75Mo0.25O4", "space_group": "P-1", "property": "random alloy", "of": {"alloy": "CuW1-xMoxO4", "x": 0.25}, "method": {"name": "r²SCAN on a special quasirandom cell of 96 atoms, at 0 K and without the entropy of mixing; the gap is HSE06's without spin–orbit coupling, from that cell's highest filled level to its lowest empty one", "program": "The DFT code, and icet 4.0 for the arrangement", "known_error": "In our tests on nine magnetic oxides of copper, HSE06's gap was always wider than the measured one, by 1.4 eV on average."}, "notes": ["The gap is that of one small arrangement, whose outermost levels may lie on a few atoms, so it can differ in a larger cell.", "In our tests two codes' mixing energies differed by up to 1.3 meV per atom, which here would be 0.04 eV in the interaction parameter.", "Without a U, r²SCAN's gap in a compound with moments on an open d shell can be several times too narrow, or missing.", "r²SCAN can choose the wrong magnetic order for an end member, or give one to a crystal that really has none.", "The cell holds only 4 Mo atoms, so it is a rough stand-in for a random alloy.", "The formation energy is relative to fcc Cu, bcc W, bcc Mo and O₂ molecules."], "values": {"band_gap_eV": 3.39, "mixing_energy_meV_per_atom": 0.3, "interaction_parameter_eV_per_shared_site": 0.01, "formation_energy_eV_per_atom": -1.758, "net_spin_moment_μB_per_atom": 0.0, "mean_sizes_of_spin_moments_in_atomic_spheres_μB": {"Cu": 0.67, "O": 0.05}, "density_g_per_cm3": 7.2, "volume_Å3_per_atom": 11.12, "volume_above_vegards_law_percent": -0.1}, "structure": {"cell": {"a": 4.724, "b": 4.869, "c": 5.875, "alpha": 87.94, "beta": 81.71, "gamma": 87.01}, "sites": [["Cu", "2i", 0.0076, 0.2474, 0.3453], [{"W": 0.75, "Mo": 0.25}, "2i", 0.4745, 0.2554, 0.8271], ["O", "2i", 0.2349, 0.9034, 0.3804], ["O", "2i", 0.2486, 0.4302, 0.6485], ["O", "2i", 0.2825, 0.9498, 0.9106], ["O", "2i", 0.2864, 0.4282, 0.1211]], "relaxed_in": "r²SCAN", "starting_structure": "one between the relaxed CuWO4 and CuMoO4, both begun in the structure of CuWO4, which is a measured one from the Crystallography Open Database"}, "ground_state": {"method": "r²SCAN", "program": "dft", "energy_above_hull_meV_per_atom": 3}, "notes_on_the_results": {"notes": ["The cell's spins were started in the antiferromagnetic order that was found for CuWO4. No other start was tried, so a lower state may exist, and a real alloy's spins may be disordered. The mixing energy is taken from each end member's own lowest state, which for CuMoO4 is antiferromagnetic.", "The structure is the supercell's average, in CuWO4's symmetry, and the atoms lie up to 0.04 Å from its sites. A learned potential took the relaxation's first steps, and DFT finished it.", "Another structure of this formula, one from the Materials Project in space group P1, lies 1 meV per atom above the crystal, which counts as a tie, and has nearly the same volume."]}, "run_times": {"this_property": ["r²SCAN single point, 2 runs (12 atoms): 9 s (140 k-points, light settings) and 17 s (72 k-points, spin-polarised) on 4 vCPUs (AMD EPYC).", "r²SCAN single point, 25 runs (spin-polarised): from 7 s (12 atoms, 144 k-points, light settings) to 22 s (24 atoms, 160 k-points) on 16 vCPUs (AMD EPYC), summing to 5.2 min.", "r²SCAN relaxation, 3 runs (spin-polarised): from 12 s (24 atoms, 36 k-points, 6 steps) to 40 s (24 atoms, 160 k-points, 6 steps) on 16 vCPUs (AMD EPYC), summing to 69 s.", "r²SCAN single point with band energies, 3 runs (24 atoms, spin-polarised): from 12 s (24 k-points, bands at 16 k-points) to 42 s (160 k-points, bands at 155 k-points) on 16 vCPUs (AMD EPYC), summing to 82 s.", "r²SCAN+SOC single point with band energies (24 atoms, 24 k-points, bands at 16 k-points): 1.8 min on 16 vCPUs (AMD EPYC).", "The learned potential PET-MAD, first guess at the structure, which DFT may not use (12 atoms): 13 s on 4 vCPUs (Intel Xeon).", "r²SCAN single point, 2 runs (12 atoms): 23 s (144 k-points, light settings) and 33 s (72 k-points, spin-polarised) on 4 vCPUs (Intel Xeon).", "r²SCAN single point, 26 runs (spin-polarised): from 4 s (12 atoms, 144 k-points, light settings) to 8.0 min (96 atoms, 48 k-points) on 16 vCPUs, summing to 15 min.", "r²SCAN relaxation, 3 runs (spin-polarised): from 15 s (12 atoms, 144 k-points, 7 steps) to 4.3 min (96 atoms, 12 k-points, 5 steps) on 16 vCPUs (Intel Xeon), summing to 4.9 min.", "r²SCAN single point with band energies, 4 runs (spin-polarised): from 17 s (24 atoms, 160 k-points, bands at 31 k-points) to 5.2 min (96 atoms, 48 k-points, bands at 36 k-points) on 16 vCPUs, summing to 11 min.", "The learned potential PET-OMat, relaxations of the shaken end members, with the choice of their supercell (96 atoms): 61 s on 4 vCPUs (AMD EPYC).", "icet and the learned potential PET-OMat, search for a special quasirandom structure, and its relaxation to start DFT from (96 atoms): 91 s on 4 vCPUs (AMD EPYC).", "r²SCAN relaxation, unconverged (96 atoms, 12 k-points, spin-polarised, 7 steps): 7.4 min on 16 vCPUs (Intel Xeon).", "HSE06 single point with band energies (96 atoms, 8 k-points, bands at 1 k-point, spin-polarised): 8.3 min on 32 vCPUs (Intel Xeon).", "Together these used 17 vCPU-hours.", "Of these, the runs added for a random alloy's supercell (methods run: r²SCAN, a learned potential, HSE06) used 17 vCPU-hours.", "A calculation may also rest on runs that weren't added for it.", "Its runs, timed or not, include those on its pure end members."]}}